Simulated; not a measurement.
{"formula": "MgF2", "space_group": "P4_2/mnm", "property": "the electronic and static permittivities, Born charges and optical vibrations at Γ", "method": {"name": "the dielectric response, starting from the crystal as relaxed in BLYP", "program": "our DFT code", "run_in": "BLYP", "as_run": ["Our DFT code calculated the response to a field and the vibrations at Γ by perturbation theory in BLYP, for the relaxed crystal."], "by_quantity": ["birefringence: BLYP, of the electrons alone, at long wavelengths; in size", "refractive index: BLYP, of the electrons alone, at long wavelengths"], "in_general": "Perturbation theory gives the electronic permittivity and, except in most magnets, the Born charges. Where it can't take the ground state's functional, another stands in. Harmonic vibrations give the ions' part. Against measurements, r²SCAN's electronic permittivity was typically 5% off (HSE06's 2%), at worst 31% high or 66% low, and the top frequency 3%. Across 120 crystals, r²SCAN's static permittivity was typically 4% off below 20, and 21% above. Our DFT code gives the electrons' response and force constants. A repeat uses VASP. Our own scripts take slopes where runs give only forces or Berry phases, impose symmetry and sum rules, find the modes, and apply Gonze and Lee's formulas."}, "notes": ["Our DFT code calculated the response to a field and the vibrations at Γ by perturbation theory in BLYP, for the relaxed crystal."], "values": {"electronic_permittivity": 1.99, "static_permittivity": 5.7, "refractive_index": 1.41, "birefringence": 0.014, "lowest_optical_vibration_at_Γ_in_cm⁻¹": 98, "highest_vibration_at_Γ_without_the_longitudinal_shift_in_cm⁻¹": 484, "highest_vibration_at_Γ_with_the_longitudinal_shift_in_cm⁻¹": 584}, "structure": {"cell": {"a": 4.719, "c": 3.1}, "sites": [["Mg", "2a", 0, 0, 0], ["F", "4f", 0.3036, 0.3036, 0]], "relaxed_in": "BLYP", "starting_structure": "a measured one from the Crystallography Open Database"}, "notes_on_the_results": {"notes": ["Electronic permittivity ε∞, with the ions held: 1.97 in the plane of a and b and 2.01 along c, with a mean of 1.99. Well below the gap and above the vibrations, the mean gives a refractive index of 1.410, and the birefringence is 0.014, with the higher index for a field along c.", "Born charges in e, as means over directions: Mg +2.03, F −1.01 (principal values −1.21, −1.05 and −0.78).", "Static permittivity, with the ions free and the cell held: 5.92 in the plane of a and b and 5.20 along c, with a mean of 5.68. Of the 3.69 that the ions add to the mean, 1.53 comes from the vibration at 241 cm⁻¹ (kinetic energy 69% F and 31% Mg), 1.06 from that at 364 cm⁻¹ (61% Mg and 39% F) and 0.56 from that at 373 cm⁻¹ (81% Mg and 19% F). The polar vibrations' mean frequency, weighted by what each adds and taken over inverse squares, is 298 cm⁻¹.", "Optical vibrations at Γ, without the longitudinal shift, in cm⁻¹: 98, 201, 241* (×2), 268 (×2), 292, 364*, 371, 373* (×2), 386, 416* (×2), 484. Those marked * are infrared-active. The lowest one's kinetic energy is 100% F, and the highest one's 100% F. With the field that a long polar wave brings, the highest frequency in any direction is 584 cm⁻¹, and that vibration's kinetic energy is 61% Mg and 39% F."]}, "run_times": {"this_calculation": ["Our DFT code, BLYP DFPT Γ-point phonons, permittivity and Born charges with their ground state (6 atoms, 128 k-points): 29 s on 4 vCPUs (Intel Xeon)."]}}